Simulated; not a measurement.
{"formula": "CeCoPa2O8", "space_group": "P2/m", "property": "orbital make-up of the electronic states", "method": {"name": "r²SCAN+U (U = 1 eV on Ce and 2.3 eV on Co), with Löwdin's projections of the states", "program": "dft", "known_error": "We haven't tested it with a U on an f shell, and without a U another choice of orbitals often changes a share by 10 to 60% of itself, and typically moves a centre by 0.1 eV, or by 0.3 for an early metal's d and 0.7 for a metal's p."}, "notes": ["The DFT code projects the states on free atoms' orbitals, made orthogonal by Löwdin's method, and our own script averages over energy, so counts and shares are approximate.", "A shell's centre is the mean energy of the middle 80% of its filled states, over all its element's atoms, and its marks are the means around their 10% and 90% points. Its count includes its share of the bonds, so a formally empty shell has one too.", "What a shell has below the lowest energy that is counted, as in the 2s bands of N, O and F, is left out, so its count can be short.", "Energies are from the valence-band top, and states are counted down to −12 eV. A shell may have gaps between its marks, so its centre is a mean and needn't be a level. Weight in a distant band can pull a mark far out, and the centre too.", "The U lowers the filled states of the shell that it acts on and raises the empty ones, so these figures depend on its size.", "In reality the 5f states of Pa are much changed by spin–orbit coupling and by correlation, which are left out, so their figures are only a rough guide.", "The shares of the highest filled and the lowest empty state are means over any states that are degenerate with them. Those within 0.3 eV can differ, since a flatter band nearby can outweigh that state.", "The rest of the states lies in shells that aren't named, such as most elements' outer s, or in no orbital, as between the atoms. Most metals' empty p shells aren't projected on, so their neighbours' counts and shares take in part of that weight.", "The d shells of Ce and Pa are wide enough to take in part of the neighbours' states, so their weight in the filled states can be too high.", "These states are calculated without spin–orbit coupling, which would split Ce 4f.", "The remaining notes are on the crystal's structure and ground state.", "Few compounds of Pa have been made, so a missing competing phase is likelier than usual.", "In our tests on oxides, the gap in r²SCAN with a U missed measured ones by 0.5 eV on average, and was about as often too wide as too narrow.", "With spin–orbit coupling a gap in r²SCAN+U is usually too narrow, so it needn't be nearer the real one than the gap without.", "r²SCAN+U can choose the wrong magnetic order, or give one to a crystal that really has none."], "caution": "The crystal's structure or ground state is in some doubt; see the notes after the results.", "structure": {"cell": {"a": 5.334, "b": 3.785, "c": 7.554, "beta": 93.92}, "sites": [["Ce", "1a", 0, 0, 0], ["Co", "1c", 0, 0, 0.5], ["Pa", "2n", 0.4742, 0.5, 0.7378], ["O", "2m", 0.2126, 0, 0.7359], ["O", "2m", 0.3053, 0, 0.2325], ["O", "2n", 0.2543, 0.5, 0.9908], ["O", "2n", 0.2574, 0.5, 0.4821]], "relaxed_in": "r²SCAN+U (U = 1 eV on Ce and 2.3 eV on Co)", "starting_structure": "a calculated one from the Alexandria database"}, "values": {"filled_shells": {"Ce 5d": {"electrons_per_atom": 1.3, "centre_eV": -3.57, "lower_mark_eV": -4.8, "upper_mark_eV": -1.7}, "Ce 4f": {"electrons_per_atom": 0.8, "centre_eV": -1.86, "lower_mark_eV": -3.4, "upper_mark_eV": -0.8}, "Co 3d": {"electrons_per_atom": 7.2, "centre_eV": -2.6, "lower_mark_eV": -4.8, "upper_mark_eV": -0.4}, "Pa 6d": {"electrons_per_atom": 1.5, "centre_eV": -3.72, "lower_mark_eV": -4.9, "upper_mark_eV": -1.8}, "Pa 5f": {"electrons_per_atom": 1.5, "centre_eV": -2.11, "lower_mark_eV": -3.8, "upper_mark_eV": -0.9}, "O 2p": {"electrons_per_atom": 4.7, "centre_eV": -2.5, "lower_mark_eV": -4.4, "upper_mark_eV": -0.9}}, "shares_within_0.3_eV_of_the_valence_band_top_percent": {"O 2p": 56, "Co 3d": 34, "Pa 5f": 4, "Ce 4f": 2, "Pa 6d": 1, "Ce 5d": 1, "the rest": 3}, "shares_within_0.3_eV_of_the_conduction_band_bottom_percent": {"Ce 4f": 93, "O 2p": 3, "Pa 5f": 3, "the rest": 1}, "shares_of_the_highest_filled_state_percent": {"O 2p": 75, "Co 3d": 18, "Ce 5d": 3, "Pa 5f": 1, "Pa 6d": 1, "the rest": 2}, "shares_of_the_lowest_empty_state_percent": {"Ce 4f": 98, "Pa 5f": 2}}, "ground_state": {"method": "r²SCAN+U", "program": "dft", "energy_above_hull_meV_per_atom": 23, "magnetic_order": "antiferromagnetic", "kind_of_order_is_decided_in_this_method": false}, "notes_on_the_results": {"notes": ["The remaining notes are on the crystal's structure and ground state.", "The magnetic order is undecided, since the lowest states are too close to rank with confidence.", "The gap depends on the order: in r²SCAN+U and on the same k-points, another state, with a net moment of 3.0 μB per formula unit, has a gap that is 0.08 eV narrower.", "The electrons with a U may settle in several states, and this is the lowest that a search found in this cell."]}, "run_times": {"this_property": ["r²SCAN+U single point with density of states (24 atoms, 84 k-points, 720-point k-mesh for the density of states, spin-polarised): 4.5 min on 16 vCPUs (Intel Xeon)."]}}